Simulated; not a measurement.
{"formula": "VOF2", "space_group": "P1", "property": "Bader charges", "method": {"name": "r²SCAN+U (U = 1 eV on V), with Bader's analysis of the density", "program": "our DFT code", "known_error": "In our tests on over 100 crystals, our DFT code's and VASP's mean charges of an element differed by 0.01 e in the median, and by about 0.3 e at most, in perchlorates, where our DFT code's match a calculation with all the electrons."}, "notes": ["A Bader charge is not an oxidation state: in a salt it's usually smaller, and in an alloy it also counts how the atoms share the space.", "Our own script averages the atoms' charges, and gives any maximum of the density on a bond between two like atoms of a non-metal or metalloid to those atoms.", "The remaining notes are on the crystal's structure and ground state.", "In our tests on five chlorides and bromides, the gap in r²SCAN with a U was up to 1.5 eV too narrow. We have tested no fluoride, whose gap may be several eV too narrow.", "r²SCAN+U can choose the wrong magnetic order, or give one to a crystal that really has none.", "A U can give moments to a compound with one d electron that really has none, as it does the metal SrVO₃, and VO₂, whose ions really pair."], "caution": "The crystal's structure or ground state is in some doubt; see the notes after the results.", "structure": {"cell": {"a": 5.095, "b": 5.305, "c": 11.574, "alpha": 100.88, "beta": 102.41, "gamma": 89.98}, "sites": [["V", "1a", 0, 0, 0], ["V", "1a", 0.1535, 0.1074, 0.3269], ["V", "1a", 0.333, 0.3304, 0.6684], ["V", "1a", 0.4857, 0.5057, 0.9936], ["V", "1a", 0.6562, 0.6468, 0.3332], ["V", "1a", 0.8189, 0.8352, 0.6609], ["O", "1a", 0.2581, 0.1921, 0.022], ["O", "1a", 0.3823, 0.8999, 0.3011], ["O", "1a", 0.5928, 0.5216, 0.6934], ["O", "1a", 0.6548, 0.7442, 0.9734], ["O", "1a", 0.908, 0.8548, 0.3536], ["O", "1a", 0.9842, 0.0745, 0.6392], ["F", "1a", 0.0621, 0.5691, 0.6233], ["F", "1a", 0.1841, 0.6952, 0.0374], ["F", "1a", 0.2712, 0.398, 0.8311], ["F", "1a", 0.3051, 0.205, 0.4981], ["F", "1a", 0.3279, 0.409, 0.3035], ["F", "1a", 0.5119, 0.0207, 0.7012], ["F", "1a", 0.6093, 0.7155, 0.4985], ["F", "1a", 0.6421, 0.5239, 0.163], ["F", "1a", 0.727, 0.2369, 0.9535], ["F", "1a", 0.8578, 0.3517, 0.3635], ["F", "1a", 0.944, 0.0681, 0.1633], ["F", "1a", 0.978, 0.8602, 0.8308]], "relaxed_in": "r²SCAN+U (U = 1 eV on V)", "starting_structure": "a calculated one from the Materials Project"}, "values": {"mean_charges_e": {"V": 2.29, "O": -0.87, "F": -0.71}, "mean_basin_volumes_Å3": {"V": 7.1, "O": 15.0, "F": 13.8}}, "ground_state": {"method": "r²SCAN+U", "program": "our DFT code", "energy_above_hull_meV_per_atom": 21, "magnetic_order": "ferrimagnetic", "kind_of_order_is_decided_in_this_method": false}, "notes_on_the_results": {"notes": ["The remaining notes are on the crystal's structure and ground state.", "The crystal lies 21 meV per atom above another structure of this formula, one from our own calculations in space group Cc.", "The magnetic order is undecided, since the lowest states are too close to rank with confidence."]}, "run_times": {"this_property": ["Our DFT code, r²SCAN+U single point with Bader charges (24 atoms, 192 k-points, spin-polarised): 2.0 min on 16 vCPUs (AMD EPYC)."]}}